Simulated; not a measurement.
{"formula": "CaNb2Ga4", "space_group": "I4/mmm", "property": "Bader charges", "method": {"name": "r²SCAN, with Bader's analysis of the density", "program": "our DFT code", "known_error": "In our tests on over 100 crystals, our DFT code's and VASP's mean charges of an element differed by 0.01 e in the median, and by about 0.3 e at most, in perchlorates, where our DFT code's match a calculation with all the electrons."}, "notes": ["A Bader charge is not an oxidation state: in a salt it's usually smaller, and in an alloy it also counts how the atoms share the space.", "Our own script averages the atoms' charges, and gives any maximum of the density on a bond between two like atoms of a non-metal or metalloid to those atoms.", "Electrons between the atoms, as in an electride, count as an atom's unless the density has a maximum there."], "structure": {"cell": {"a": 6.816, "c": 5.498}, "sites": [["Ca", "2a", 0, 0, 0], ["Nb", "4d", 0, 0.5, 0.25], ["Ga", "8h", 0.3003, 0.3003, 0]], "relaxed_in": "r²SCAN", "starting_structure": "a calculated one from the Alexandria database"}, "values": {"mean_charges_e": {"Ca": 1.33, "Nb": 0.59, "Ga": -0.62}, "mean_basin_volumes_Å3": {"Ca": 13.2, "Nb": 17.3, "Ga": 20.0}}, "ground_state": {"method": "r²SCAN", "program": "our DFT code", "energy_above_hull_meV_per_atom": 92, "magnetic_order": "none"}, "run_times": {"this_property": ["Our DFT code, r²SCAN single point with Bader charges (7 atoms, 720 k-points): 15 s on 4 vCPUs (AMD EPYC)."]}}